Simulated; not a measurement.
{"formula": "CuInSiTe4", "space_group": "I-4", "property": "band gap", "method": {"name": "HSE06, without phonons or spin–orbit coupling, but for the values that name the coupling", "program": "dft", "known_error": "In our tests on 80 compounds of Cu or Ag, HSE06 missed the measured gap by 0.35 eV on average, and was usually too narrow."}, "notes": ["HSE06's band edges were sought on its k-mesh, at points where the ground state's bands lie at or near their edges, and where its own levels pointed to a narrower gap. So a place that symmetry doesn't fix is usually taken from those bands, and is only rough.", "The change that spin–orbit coupling makes to the gap is from HSE06 made self-consistent with it.", "Coordinates of k are in the reciprocal axes of the conventional cell."], "values": {"band_gap_eV": 1.75, "gap_type": "indirect", "valence_top_at": "Γ", "conduction_bottom_at": "near k = (0, 0, 0.93)", "least_direct_gap_eV": 1.9, "least_direct_gap_at": "Γ", "band_gap_with_spin_orbit_eV": 1.49, "least_direct_gap_with_spin_orbit_eV": 1.61}, "structure": {"cell": {"a": 6.192, "c": 11.266}, "sites": [["Cu", "2a", 0, 0, 0], ["In", "2b", 0, 0, 0.5], ["Si", "2c", 0, 0.5, 0.25], ["Te", "8g", 0.2335, 0.2324, 0.1383]], "relaxed_in": "r²SCAN+rVV10", "starting_structure": "a calculated one, made by putting other elements into a structure from the Materials Project or the Crystallography Open Database and relaxing it with the learned potential PET-OMat"}, "ground_state": {"method": "r²SCAN+rVV10", "program": "dft", "energy_above_hull_meV_per_atom": 18, "band_gap_eV": 1.24, "band_gap_with_spin_orbit_eV": 1.04, "magnetic_order": "none"}, "run_times": {"this_property": ["HSE06 single point with band energies, 2 runs (7 atoms): 16 s (16 k-points, bands at 2 k-points) and 37 s (75 k-points, bands at 9 k-points) on 16 vCPUs (AMD EPYC).", "HSE06+SOC single point with band energies (7 atoms, 16 k-points, bands at 2 k-points): 1.8 min on 16 vCPUs (AMD EPYC).", "Together these used 43 vCPU-minutes."]}}